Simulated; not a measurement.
{"formula": "C10H9Cl2N3O5", "space_group": "P-1", "property": "electric field gradients and quadrupole couplings", "method": {"name": "r²SCAN+rVV10", "program": "dft", "known_error": "In our tests on 74 crystals, 83 quadrupole couplings of various elements lay typically 10% from the measured ones, and within 25% four times in five, though small ones can be far off."}, "notes": ["The gradients are for atoms at rest. Vzz is the tensor's principal value of largest size. A coupling is the size of eQVzz/h, for the isotope's tabulated quadrupole moment Q (Stone, IAEA, INDC(NDS)-0833, 2021). A site's number counts its element's sites in the structure's order.", "Our tests had no ²H, and no ¹⁴N in a molecule. Where water or a CH₃, NH₃ or NH₄ group turns, a measured coupling is an average, and can be far smaller."], "caution": "Some of these results are doubtful; see the notes after them.", "values": {"sites": {"C1": {"Vzz_1e21_V_per_m2": 4.46, "asymmetry": 0.5}, "C2": {"Vzz_1e21_V_per_m2": 2.04, "asymmetry": 0.28}, "C3": {"Vzz_1e21_V_per_m2": 2.18, "asymmetry": 0.79}, "C4": {"Vzz_1e21_V_per_m2": 3.07, "asymmetry": 0.53}, "C5": {"Vzz_1e21_V_per_m2": -3.99, "asymmetry": 0.96}, "C6": {"Vzz_1e21_V_per_m2": -3.44, "asymmetry": 0.7}, "C7": {"Vzz_1e21_V_per_m2": 3.87, "asymmetry": 0.03}, "C8": {"Vzz_1e21_V_per_m2": 3.59, "asymmetry": 0.15}, "C9": {"Vzz_1e21_V_per_m2": 3.2, "asymmetry": 0.48}, "C10": {"Vzz_1e21_V_per_m2": 4.15, "asymmetry": 0.23}, "H1": {"Vzz_1e21_V_per_m2": 2.9, "asymmetry": 0.08, "isotope": "2H", "quadrupole_coupling_size_MHz": 0.201, "highest_NQR_line_MHz": 0.155}, "H2": {"Vzz_1e21_V_per_m2": 2.1, "asymmetry": 0.07, "isotope": "2H", "quadrupole_coupling_size_MHz": 0.145, "highest_NQR_line_MHz": 0.112}, "H3": {"Vzz_1e21_V_per_m2": 2.68, "asymmetry": 0.05, "isotope": "2H", "quadrupole_coupling_size_MHz": 0.185, "highest_NQR_line_MHz": 0.141}, "H4": {"Vzz_1e21_V_per_m2": 3.26, "asymmetry": 0.16, "isotope": "2H", "quadrupole_coupling_size_MHz": 0.225, "highest_NQR_line_MHz": 0.178}, "H5": {"Vzz_1e21_V_per_m2": 2.79, "asymmetry": 0.08, "isotope": "2H", "quadrupole_coupling_size_MHz": 0.192, "highest_NQR_line_MHz": 0.148}, "H6": {"Vzz_1e21_V_per_m2": 2.52, "asymmetry": 0.19, "isotope": "2H", "quadrupole_coupling_size_MHz": 0.174, "highest_NQR_line_MHz": 0.139}, "H7": {"Vzz_1e21_V_per_m2": 2.5, "asymmetry": 0.2, "isotope": "2H", "quadrupole_coupling_size_MHz": 0.173, "highest_NQR_line_MHz": 0.139}, "H8": {"Vzz_1e21_V_per_m2": 3.55, "asymmetry": 0.11, "isotope": "2H", "quadrupole_coupling_size_MHz": 0.245, "highest_NQR_line_MHz": 0.19}, "H9": {"Vzz_1e21_V_per_m2": 3.63, "asymmetry": 0.11, "isotope": "2H", "quadrupole_coupling_size_MHz": 0.251, "highest_NQR_line_MHz": 0.195}, "O1": {"Vzz_1e21_V_per_m2": -15.7, "asymmetry": 0.17, "isotope": "17O", "quadrupole_coupling_size_MHz": 9.73, "highest_NQR_line_MHz": 2.9}, "O2": {"Vzz_1e21_V_per_m2": 12.8, "asymmetry": 0.04, "isotope": "17O", "quadrupole_coupling_size_MHz": 7.93, "highest_NQR_line_MHz": 2.38}, "O3": {"Vzz_1e21_V_per_m2": -14.2, "asymmetry": 0.34, "isotope": "17O", "quadrupole_coupling_size_MHz": 8.82, "highest_NQR_line_MHz": 2.59}, "O4": {"Vzz_1e21_V_per_m2": -16.8, "asymmetry": 0.06, "isotope": "17O", "quadrupole_coupling_size_MHz": 10.4, "highest_NQR_line_MHz": 3.12}, "O5": {"Vzz_1e21_V_per_m2": -12.8, "asymmetry": 0.84, "isotope": "17O", "quadrupole_coupling_size_MHz": 7.94, "highest_NQR_line_MHz": 2.16}, "N1": {"Vzz_1e21_V_per_m2": -7.17, "asymmetry": 0.31, "isotope": "14N", "quadrupole_coupling_size_MHz": 3.55, "highest_NQR_line_MHz": 2.93}, "N2": {"Vzz_1e21_V_per_m2": -6.13, "asymmetry": 0.62, "isotope": "14N", "quadrupole_coupling_size_MHz": 3.03, "highest_NQR_line_MHz": 2.74}, "N3": {"Vzz_1e21_V_per_m2": -4.01, "asymmetry": 0.87, "isotope": "14N", "quadrupole_coupling_size_MHz": 1.98, "highest_NQR_line_MHz": 1.92}, "Cl1": {"Vzz_1e21_V_per_m2": 35.8, "asymmetry": 0.11, "Vzz_axis": "towards a neighbouring C", "isotope": "35Cl", "quadrupole_coupling_size_MHz": 70.8, "highest_NQR_line_MHz": 35.5}, "Cl2": {"Vzz_1e21_V_per_m2": 36.6, "asymmetry": 0.08, "Vzz_axis": "towards a neighbouring C", "isotope": "35Cl", "quadrupole_coupling_size_MHz": 72.3, "highest_NQR_line_MHz": 36.2}}}, "structure": {"cell": {"a": 6.464, "b": 9.3, "c": 10.912, "alpha": 106.63, "beta": 105.81, "gamma": 101.07}, "sites": [["C", "2i", 0.0379, 0.3165, 0.4865], ["C", "2i", 0.0581, 0.746, 0.6555], ["C", "2i", 0.1699, 0.8981, 0.4913], ["C", "2i", 0.1968, 0.3183, 0.953], ["C", "2i", 0.2099, 0.8923, 0.7112], ["C", "2i", 0.2117, 0.4747, 0.9337], ["C", "2i", 0.2689, 0.3202, 0.0873], ["C", "2i", 0.295, 0.6138, 0.042], ["C", "2i", 0.3519, 0.4584, 0.2016], ["C", "2i", 0.3729, 0.6153, 0.1783], ["H", "2i", 0.0121, 0.6844, 0.7186], ["H", "2i", 0.0877, 0.3609, 0.7352], ["H", "2i", 0.1658, 0.4298, 0.5382], ["H", "2i", 0.1381, 0.9173, 0.3116], ["H", "2i", 0.2909, 0.9572, 0.8195], ["H", "2i", 0.3312, 0.0853, 0.4466], ["H", "2i", 0.3759, 0.0776, 0.6733], ["H", "2i", 0.4724, 0.6568, 0.4559], ["H", "2i", 0.4494, 0.3118, 0.3895], ["O", "2i", 0.1207, 0.2002, 0.847], ["O", "2i", 0.1431, 0.4707, 0.8086], ["O", "2i", 0.4127, 0.4673, 0.323], ["O", "2i", 0.4576, 0.7359, 0.2802], ["O", "2i", 0.4937, 0.2617, 0.4557], ["N", "2i", 0.0157, 0.7555, 0.4331], ["N", "2i", 0.2259, 0.9721, 0.4132], ["N", "2i", 0.2618, 0.9665, 0.6297], ["Cl", "2i", 0.2471, 0.1435, 0.1119], ["Cl", "2i", 0.311, 0.7909, 0.0193]], "relaxed_in": "r²SCAN+rVV10", "starting_structure": "a measured one from the Crystallography Open Database"}, "ground_state": {"method": "r²SCAN+rVV10", "program": "dft", "energy_above_hull_meV_per_atom": 270, "magnetic_order": "none"}, "notes_on_the_results": {"notes": ["By Löwdin's projections, Cl1's p orbital along the axis of Vzz holds 1.27 electrons, and the two across it 1.94 each on average; Cl2's p orbital along the axis of Vzz holds 1.26 electrons, and the two across it 1.93 each on average. These counts move charge from anions to cations, so they compare only between sites with like neighbours, and to about 0.03 electron. In our tests such counts followed large changes of a gradient, but not always those of about 10%.", "Where the asymmetry is near 1, Vzz's sign and axis say little.", "The remaining notes are on the crystal's structure and ground state.", "Its volume ends 8% smaller than in the measured structure from which it began. The calculation leaves out thermal and zero-point expansion.", "In our tests on crystals of molecules, so narrow a gap in r²SCAN+rVV10 was typically 25 to 40% narrower than HSE06's, which may itself be too narrow."]}, "run_times": {"this_property": ["r²SCAN+rVV10 single point with electric field gradients (58 atoms, 72 k-points): 20 s on 16 vCPUs (AMD EPYC).", "r²SCAN+rVV10 single point (58 atoms, 72 k-points): 38 s on 16 vCPUs (AMD EPYC).", "Together these used 15 vCPU-minutes."]}}